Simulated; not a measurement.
{"material": "amorphous SiO₂/largely crystalline HfO₂ with an oxide layer of Pm, at 10.9×10¹⁴ cations/cm²", "family": "thinner and thicker dipole layers between amorphous silica and largely crystalline hafnia", "design": {"dopant": "Pm", "codopant": null, "share": 50, "cations": 12}, "added_cations_1e14_per_cm2": {"Pm": 10.88}, "method": "Learned potentials made this structure. NEP89 quenched the two films, and PET-MAD relaxed them, and then, with every mass set to 25 u, melted the middle of the stack at 5000 K, held it at 3200 K for 4.5 ps, cooled it to 1400 K in 9 ps and then to 100 K, and relaxed it. r²SCAN in our DFT code at 500 eV (PAW, Γ point, dipole correction) then relaxed it for up to 12 steps, towards 0.12 eV/Å. Atoms tagged 0 stayed where the potentials put them, and those tagged 2 moved as one body. The undoped stacks' and crystalline oxides' values were calculated beforehand in our DFT code, with the same PAW files. A threshold shift is the vacuum step of a blank, which is the same stack with a layer of HfO₂, less this stack's. The learned potential is poor for open 4f shells, so it melted La in place of Pm, and only the DFT relaxation tells the two apart. There Pm is trivalent, with its 4f electrons held in the core, so their levels are left out of the gap. The blank's layer has as many cations as this one. What HSE06 adds to the blank is taken from a blank with eight. No cell was tested for whether bonds still join the silica to the hafnia.", "check_against_measurements": "At this dose the method failed its check. With La, Al and Y, mean shifts from the blank were 0.37 V off, where predicting no shift gives 0.29, though the three came out in the measured order. From the stack with no layer, which wasn't the check's zero, they were 0.20 V off. The measured values were interpolated or scaled from other doses, and the other elements and quantities are unchecked at this one. No measured shift was compared for Pm.", "limits": "There is no silicon channel, gate metal or fixed charge, and the layer was put at the interface by hand. The potentials have no explicit long-range electrostatics. PET-MAD's energies favour large dipoles more than r²SCAN's do, so it probably exaggerates differences between layers. The slab's free faces can set its gap. The melt's height is fixed by an assumed volume for each oxide, which the added thickness mostly repeats.", "note": "This is one small glass. Its step scatters from glass to glass by 0.6 to 1.2 V, depending on the layer, so only the mean of many is a prediction. A state's shares are as our DFT code divides it among the atoms, and another division would give other shares.", "caution": "Some of these results are doubtful; see the notes after them.", "zero_of_the_shifts": "The blank only adds HfO₂ to HfO₂, which should shift nothing, yet its vacuum step lies 0.41 ± 0.05 V from that of the stack with no layer, for an unknown cause. So the zero of these shifts is unsure by about that much, and those from the blank were mostly more negative than the measured ones.", "threshold_shift_of_all_cells_V": {"mean": -0.833, "standard_error": 0.078, "cells": 128, "mean_from_the_stack_with_no_layer": -0.423}, "r2SCAN": {"vacuum_step_hafnia_less_silica_eV": -1.105, "slab_gap_eV": 3.962, "highest_filled_state_shares": {"Si": 0.01, "O": 0.95, "Hf": 0.0, "Pm": 0.04}, "lowest_empty_state_shares": {"Si": 0.0, "O": 0.43, "Hf": 0.52, "Pm": 0.05}, "threshold_shift_V": -0.552, "largest_force_left_eV_per_angstrom": 0.069, "dopants": {"Pm": {"effective_coordination_number": 5.5, "oxygen_bond_angstrom": 2.384, "share_of_its_oxygens_on_Si": 0.39, "share_of_its_oxygens_on_Hf": 0.59}}, "Si_O_Si_bridges": 42, "oxygens_on_one_Si": 13, "O_O_bonds": 0}, "structure_from_the_learned_potentials": {"cell_angstrom": [10.5, 10.5, 31.0], "elements": "Si O Si Si Si O O O O Si O O Si O O O O O Si O O Si O O Si Si O Si O Si O O O O Si O O Si O Si O O O Si Si O Si Si Si O Si O O O Si O O O O O O O O Si O O O O O Si O O Hf O Hf O O O O O O Hf O O O Hf Hf O Hf O O Hf Hf Hf O O Hf O Hf O O Hf Hf Hf O Hf O O O Hf O O Hf Hf Hf O O O O O O Hf O O Hf O O O O O O O O O O Hf O O Hf Hf O O O O Pm Pm O Pm O Pm O O Pm Pm O O O Pm O O Pm O Pm O O Pm O O O O Pm Pm O O", "tags": "000010011100010000011100110110011101101110000110110000111001101111001000221212122212212122222111211121122122221122122121122111222221111112111111111111111111111111111111111111", "positions_angstrom": [[8.664, 9.329, 6.379], [10.185, 8.838, 6.318], [7.684, 6.596, 6.232], [7.259, 2.282, 8.658], [7.301, 6.494, 16.54], [2.057, 10.131, 6.3], [5.978, 1.662, 7.864], [10.395, 7.741, 10.331], [5.168, 5.358, 10.637], [2.734, 2.345, 9.284], [9.453, 3.037, 5.385], [3.985, 9.291, 7.775], [4.941, 5.082, 6.405], [10.071, 10.433, 9.896], [10.035, 4.465, 7.634], [1.264, 8.725, 8.364], [8.048, 9.364, 7.899], [1.68, 3.224, 8.431], [7.469, 8.053, 8.699], [3.129, 8.083, 12.605], [3.438, 7.751, 10.01], [3.364, 6.95, 13.78], [6.226, 5.941, 5.889], [8.746, 0.332, 5.769], [5.212, 4.383, 9.36], [5.558, 5.391, 12.224], [8.416, 2.32, 7.543], [9.146, 1.121, 10.646], [4.122, 3.178, 9.57], [5.539, 1.998, 6.318], [4.389, 0.881, 6.048], [3.475, 0.051, 12.144], [9.0, 5.41, 11.056], [7.665, 1.27, 9.872], [3.386, 0.126, 7.09], [2.167, 1.888, 10.731], [0.712, 4.83, 10.131], [2.026, 5.938, 6.253], [8.813, 0.768, 12.16], [3.36, 9.059, 11.22], [6.705, 3.683, 9.278], [6.88, 1.986, 5.396], [7.811, 8.13, 5.631], [4.512, 8.522, 9.077], [0.859, 4.606, 8.548], [9.678, 2.69, 10.403], [2.409, 1.306, 12.276], [1.22, 8.806, 6.742], [10.124, 4.111, 11.092], [6.69, 6.477, 12.589], [9.922, 4.499, 6.005], [8.8, 5.603, 5.61], [1.813, 5.718, 7.854], [5.887, 7.891, 8.558], [9.084, 7.076, 11.051], [1.044, 0.819, 12.987], [7.653, 2.749, 14.586], [4.932, 5.23, 8.009], [3.539, 5.602, 5.787], [1.744, 9.43, 10.871], [2.032, 6.197, 14.329], [0.9, 5.006, 5.489], [4.763, 9.605, 10.363], [0.587, 9.125, 9.781], [7.878, 7.847, 10.249], [7.097, 8.03, 16.025], [4.967, 3.49, 6.094], [1.839, 7.519, 6.0], [6.117, 3.918, 12.629], [8.409, 1.913, 5.972], [7.998, 6.759, 7.847], [3.024, 1.074, 8.333], [6.276, 5.28, 24.089], [7.388, 3.53, 23.798], [4.762, 0.05, 21.52], [10.11, 0.028, 23.601], [1.246, 5.646, 17.023], [7.719, 1.781, 25.612], [7.597, 9.128, 18.531], [4.91, 1.778, 25.564], [10.108, 3.523, 23.597], [3.612, 0.027, 25.188], [3.781, 7.726, 15.181], [2.14, 0.027, 23.795], [7.39, 0.032, 23.799], [4.305, 1.502, 18.806], [1.025, 1.777, 24.078], [8.506, 3.372, 20.622], [1.026, 8.778, 24.08], [2.468, 8.778, 25.61], [2.467, 1.78, 25.604], [8.864, 3.528, 25.185], [1.026, 5.276, 24.079], [1.35, 0.748, 17.625], [5.927, 1.797, 22.006], [6.073, 8.875, 21.988], [6.277, 8.782, 24.087], [5.984, 5.204, 21.893], [10.292, 7.14, 21.416], [8.523, 0.22, 20.559], [4.86, 0.03, 23.604], [4.657, 6.938, 21.467], [2.031, 7.359, 16.296], [8.864, 0.03, 25.187], [7.721, 5.279, 25.615], [2.105, 8.724, 19.441], [10.162, 1.778, 25.557], [4.911, 5.279, 25.563], [2.139, 7.028, 23.797], [6.274, 1.781, 24.088], [3.269, 2.412, 13.104], [8.827, 6.382, 17.178], [3.613, 7.027, 25.189], [3.61, 3.528, 25.188], [10.289, 10.418, 21.446], [10.107, 7.026, 23.597], [4.91, 8.777, 25.56], [3.61, 5.289, 20.922], [2.467, 5.277, 25.609], [10.194, 3.841, 15.609], [3.66, 1.674, 20.882], [8.866, 7.028, 25.188], [7.72, 8.784, 25.614], [0.558, 1.802, 21.857], [4.74, 3.427, 21.482], [0.928, 7.192, 19.767], [4.859, 7.028, 23.604], [10.162, 5.276, 25.554], [4.859, 3.528, 23.605], [2.139, 3.529, 23.792], [10.162, 8.773, 25.556], [0.525, 5.274, 21.907], [5.677, 0.072, 19.775], [8.076, 3.737, 17.78], [3.64, 8.722, 20.902], [9.888, 4.612, 17.362], [5.794, 1.572, 17.467], [7.388, 7.031, 23.804], [10.336, 3.545, 21.142], [7.56, 8.742, 20.513], [0.913, 10.362, 19.734], [1.017, 8.78, 21.943], [3.216, 7.377, 18.127], [3.745, 4.119, 16.418], [5.332, 8.548, 17.889], [7.175, 5.166, 19.662], [5.898, 7.32, 19.974], [7.167, 8.691, 13.656], [2.522, 2.32, 18.326], [2.125, 3.718, 14.878], [1.37, 1.479, 15.82], [7.152, 5.469, 15.329], [8.286, 4.73, 13.529], [9.381, 8.959, 16.86], [5.266, 3.39, 19.546], [9.095, 9.811, 14.646], [8.578, 6.87, 20.34], [9.649, 1.582, 14.46], [0.326, 4.018, 19.159], [9.055, 8.744, 21.837], [5.605, 1.518, 12.175], [9.162, 7.563, 12.592], [0.474, 8.981, 13.253], [0.507, 8.099, 15.287], [3.365, 10.274, 18.306], [7.859, 1.498, 18.836], [6.162, 6.138, 17.619], [1.281, 9.069, 17.46], [10.383, 3.846, 12.647], [6.072, 0.031, 13.52], [6.042, 3.476, 16.123], [2.748, 4.801, 18.604], [4.28, 5.754, 13.184], [9.786, 0.77, 17.525]]}, "structure_after_r2SCAN": {"cell_angstrom": [10.5, 10.5, 31.0], "elements": "Si O Si Si Si O O O O Si O O Si O O O O O Si O O Si O O Si Si O Si O Si O O O O Si O O Si O Si O O O Si Si O Si Si Si O Si O O O Si O O O O O O O O Si O O O O O Si O O Hf O Hf O O O O O O Hf O O O Hf Hf O Hf O O Hf Hf Hf O O Hf O Hf O O Hf Hf Hf O Hf O O O Hf O O Hf Hf Hf O O O O O O Hf O O Hf O O O O O O O O O O Hf O O Hf Hf O O O O Pm Pm O Pm O Pm O O Pm Pm O O O Pm O O Pm O Pm O O Pm O O O O Pm Pm O O", "tags": "000010011100010000011100110110011101101110000110110000111001101111001000221212122212212122222111211121122122221122122121122111222221111112111111111111111111111111111111111111", "positions_angstrom": [[8.664, 9.329, 6.379], [10.185, 8.838, 6.318], [7.684, 6.596, 6.232], [7.259, 2.282, 8.658], [7.282, 6.619, 16.134], [2.057, 10.131, 6.3], [5.978, 1.662, 7.864], [10.341, 7.664, 10.141], [5.171, 5.42, 10.584], [2.738, 2.357, 9.269], [9.453, 3.037, 5.385], [3.985, 9.291, 7.775], [4.941, 5.082, 6.405], [10.068, 10.417, 9.795], [10.035, 4.465, 7.634], [1.264, 8.725, 8.364], [8.048, 9.364, 7.899], [1.68, 3.224, 8.431], [7.469, 8.053, 8.699], [3.207, 8.234, 12.6], [3.406, 7.785, 9.997], [3.488, 7.083, 13.72], [6.226, 5.941, 5.889], [8.746, 0.332, 5.769], [5.219, 4.388, 9.357], [5.674, 5.482, 12.138], [8.416, 2.32, 7.543], [9.152, 1.063, 10.603], [4.138, 3.17, 9.586], [5.539, 1.998, 6.318], [4.389, 0.881, 6.048], [3.432, 0.174, 12.004], [9.03, 5.366, 11.012], [7.661, 1.268, 9.869], [3.386, 0.126, 7.09], [2.084, 1.958, 10.686], [0.756, 4.82, 10.13], [2.026, 5.938, 6.253], [8.89, 0.572, 12.089], [3.34, 9.118, 11.18], [6.712, 3.688, 9.268], [6.88, 1.986, 5.396], [7.811, 8.13, 5.631], [4.512, 8.522, 9.077], [0.859, 4.606, 8.548], [9.676, 2.651, 10.416], [2.34, 1.384, 12.216], [1.22, 8.806, 6.742], [10.167, 4.077, 11.056], [6.896, 6.49, 12.406], [9.922, 4.499, 6.005], [8.8, 5.603, 5.61], [1.813, 5.718, 7.854], [5.887, 7.891, 8.558], [9.086, 7.04, 10.985], [0.996, 0.867, 12.912], [7.604, 2.728, 14.367], [4.932, 5.23, 8.009], [3.539, 5.602, 5.787], [1.664, 9.37, 10.899], [2.161, 6.275, 14.17], [0.9, 5.006, 5.489], [4.763, 9.62, 10.337], [0.55, 9.083, 9.75], [7.858, 7.855, 10.25], [7.055, 8.106, 15.527], [4.967, 3.49, 6.094], [1.839, 7.519, 6.0], [6.108, 3.965, 12.545], [8.409, 1.913, 5.972], [7.998, 6.759, 7.847], [3.024, 1.074, 8.333], [6.12, 5.485, 23.506], [7.231, 3.735, 23.215], [4.599, 0.195, 20.962], [9.953, 0.233, 23.018], [1.181, 5.643, 16.679], [7.562, 1.986, 25.029], [7.423, 9.339, 17.918], [4.753, 1.983, 24.981], [9.952, 3.728, 23.013], [3.455, 0.232, 24.604], [3.811, 7.848, 15.158], [1.983, 0.232, 23.212], [7.233, 0.238, 23.216], [4.262, 1.626, 18.254], [0.868, 1.982, 23.494], [8.334, 3.702, 20.158], [0.87, 8.983, 23.497], [2.311, 8.984, 25.027], [2.31, 1.985, 25.02], [8.707, 3.733, 24.602], [0.87, 5.481, 23.496], [1.28, 0.878, 17.208], [5.805, 2.0, 21.442], [5.936, 9.074, 21.422], [6.12, 8.987, 23.504], [5.832, 5.411, 21.306], [10.038, 7.337, 20.831], [8.404, 0.447, 19.92], [4.704, 0.236, 23.021], [4.49, 7.088, 20.878], [1.916, 7.396, 16.051], [8.707, 0.235, 24.604], [7.564, 5.484, 25.031], [1.931, 8.894, 19.043], [10.005, 1.984, 24.974], [4.754, 5.484, 24.98], [1.982, 7.233, 23.213], [6.117, 1.986, 23.505], [3.217, 2.497, 13.031], [8.755, 6.556, 16.879], [3.456, 7.232, 24.605], [3.453, 3.733, 24.604], [10.109, 10.63, 20.873], [9.95, 7.232, 23.014], [4.754, 8.982, 24.977], [3.437, 5.445, 20.364], [2.31, 5.482, 25.026], [10.059, 3.945, 15.285], [3.545, 1.844, 20.337], [8.71, 7.233, 24.605], [7.564, 8.989, 25.031], [0.399, 1.99, 21.32], [4.61, 3.564, 20.916], [0.551, 7.502, 19.127], [4.702, 7.233, 23.021], [10.005, 5.481, 24.97], [4.702, 3.733, 23.022], [1.982, 3.734, 23.209], [10.006, 8.978, 24.973], [0.372, 5.51, 21.34], [5.594, 0.257, 19.259], [7.926, 3.878, 17.408], [3.472, 8.923, 20.47], [9.774, 4.745, 17.021], [5.746, 1.739, 16.936], [7.232, 7.236, 23.221], [10.153, 3.75, 20.675], [7.355, 8.972, 19.903], [0.794, 10.613, 19.203], [0.844, 8.966, 21.321], [3.068, 7.486, 17.864], [3.703, 4.197, 16.093], [5.138, 8.535, 17.267], [6.983, 5.324, 19.179], [5.692, 7.534, 19.379], [7.328, 8.822, 13.308], [2.442, 2.429, 17.887], [1.992, 3.854, 14.634], [1.294, 1.741, 15.458], [7.251, 5.499, 15.016], [8.318, 4.624, 13.354], [9.321, 9.011, 16.515], [5.077, 3.618, 18.958], [9.111, 9.856, 14.432], [8.313, 7.052, 19.816], [9.613, 1.608, 14.386], [0.256, 4.08, 18.719], [8.859, 8.976, 21.243], [5.44, 1.614, 12.21], [9.286, 7.616, 12.471], [0.407, 9.099, 13.121], [0.358, 7.985, 15.022], [3.289, 10.4, 17.803], [7.759, 1.564, 18.128], [6.064, 6.255, 17.131], [1.184, 9.236, 17.015], [10.46, 3.835, 12.606], [6.022, 0.013, 13.355], [5.979, 3.712, 15.806], [2.679, 4.754, 18.165], [4.486, 5.964, 13.147], [9.648, 0.882, 16.912]]}, "notes_on_the_results": {"known_limit": "Where our DFT code holds a lanthanide's 4f shell in the core, it uses pslibrary's PAW files with an added f projector. That projector was set by agreement with VASP, so a repeat in VASP isn't wholly independent. "}, "run_times": ["melt and quench of 2 cells with the learned potential PET-MAD, 64 runs (174 atoms): 4,081 to 6,000 s each on 4 vCPUs (AMD EPYC).", "r²SCAN relaxation in our DFT code, 128 runs (174 atoms): 169 to 997 s each on 16 vCPUs (AMD EPYC, Intel Xeon).", "HSE06 single point in our DFT code, 4 runs (174 atoms): 548 to 1,548 s each on 16 vCPUs (AMD EPYC, Intel Xeon)."]}